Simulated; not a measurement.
{"step": "BHCl2* → BCl2* + H*", "face": "Mo(111)", "about": "Part of a network of reactions for the thermal atomic layer deposition of Mo on itself. The slab was cut from the crystal at rev-vdW-DF2's lattice (a = 3.149 Å), and is 9.7 Å thick, with its lowest 50% of atoms held. In rev-vdW-DF2 its surface energy is 8% above that of the lowest face that was tried, (110). In rev-vdW-DF2's tests of this slab with Cl, CO and an adatom, a finer k-mesh than the energies' moved an energy of adsorption by up to 0.03 eV (1.5%), a wider cell (where the site was the same) by 0.010 eV (0.6%), and more held layers by 0.06 eV (3.7%), where the percentages are of those energies' mean size.", "method": "Plane-wave PAW DFT in our DFT code. rev-vdW-DF2 made the structures and vibrations, from starts that learned potentials proposed, and r²SCAN+rVV10, optB88-vdW and RPBE are single points on those structures. optB88-vdW is close kin to rev-vdW-DF2, so their agreement shows little, and RPBE has no dispersion, so it binds large fragments too weakly. A star marks what is adsorbed. Each fragment is alone in its cell on a clean face, where a film that grows is crowded and rough. Energies are electronic, with no zero-point energy unless they say so. The slab is Mo84, with its lowest 42 atoms held, in a cell of 1.20 nm² by 25 Å, with a dipole correction. Its k-mesh is 2×2 shifted for structures and 3×3 shifted for energies, which are extrapolated from a Gaussian smearing of 0.2 eV. Each energy had a search for lower electronic states. rev-vdW-DF2's also tested for a magnet, and the other methods have spin only where it found one. Wavenumbers are with the slab held still, so by the reduced mass the stretch of a bond to one of its atoms is too low, by up to about half where that atom is much the lighter. Reactants and products are each at their lowest found, and apart, from runs that aren't among those timed here. Free molecules and solids were relaxed in rev-vdW-DF2 too, in cells and meshes of their own, and each method has one cutoff for them and the slab. Atoms count as bonded within 1.22 times the sum of their covalent radii plus 0.1 Å, and hollows of different stacking aren't told apart.", "search": "The learned potential PET-MAD began 18 scans and 40 guesses with the bonds half made, and refined the lowest, which it also tried at 24 other places. Another learned potential climbed from 32 copies of the lowest tops. DFT tried 2 of the lowest paths, and a lower one may exist. Moves between sites and conformers are taken to be faster than the step. One calculator jumped between all these structures, which is the likely cause of any warning on its trajectory's energy.", "known_errors": ["Against 15 barriers of small molecules on Ru, Rh, Ir and NiAl, derived from measurements (three are those of functionals that match molecular beams, one of them RPBE), the mean absolute error was 0.41 eV (46% of the mean size) in rev-vdW-DF2, 0.50 (55%) in r²SCAN+rVV10, 0.35 (39%) in optB88-vdW and 0.16 (18%) in RPBE. On average rev-vdW-DF2 put the 7 from the gas 0.56 eV (77%) too low, the 5 splittings on the surface 0.29 eV (31%) too low and the 3 recombinations 0.28 eV (22%) too high. In rev-vdW-DF2, 29 differences between them of over 0.2 eV (0.87 on average) were 58% off, and 86% had the right sign. So rev-vdW-DF2 missed our pass mark (0.2 eV and 25%, with differences under 50% off and 85% right in sign). RPBE met it. Trends between faces are barely tested. No measured case had a halogen, a precursor or a large ligand, or was on Mo or a silicide.", "A random 162 steps were searched again on PET-MAD alone, about three times as hard and from another seed. In rev-vdW-DF2 its top was over 0.1 eV lower (about 14% of a typical barrier) in 24, and that much higher in 11. Only 10 of the lower ones were converged saddles that lead to the products, and those were at most 0.5 eV lower.", "As a test of the program alone, VASP made r²SCAN+rVV10 single points on the same structures for 1099 steps of smaller fragments without spin. Its barriers differed from our DFT code's by a mean 0.004 eV (0.6% of their mean size), and by at most 0.03."], "outcome": "The top is a saddle that was converged on DFT's forces, with a negative curvature along its mode. DFT relaxations from its two sides gave the structures before and after it. Those could stop at 0.05 eV/Å, so either may be a shelf and no true minimum.", "top_above_the_reactants_eV": {"rev-vdW-DF2": 0.68, "r²SCAN+rVV10": 0.69, "optB88-vdW": 0.76, "RPBE": 0.72, "range": "0.08 eV, 11% of their mean size (0.08 eV without RPBE)"}, "top_above_the_free_molecule_eV": {"rev-vdW-DF2": -1.82, "r²SCAN+rVV10": -2.09, "optB88-vdW": -1.74, "RPBE": -0.92, "range": "1.17 eV, 71% of their mean size (0.35 eV without RPBE)", "signs": "agree"}, "reaction_energy_eV": {"rev-vdW-DF2": 0.39, "r²SCAN+rVV10": 0.38, "optB88-vdW": 0.42, "RPBE": 0.35, "range": "0.07 eV, 18% of their mean size (0.04 eV without RPBE)", "signs": "agree"}, "rates": {"about": "By transition-state theory, at kT/h over the highest in free energy of the top and the two sides, with no tunnelling, diffusion or count of equivalent paths. Where two fragments meet, a constant is per site, and is to be multiplied by both coverages. The adsorbate's atoms vibrate harmonically on a rigid slab, with imaginary modes and those under 50 cm⁻¹ raised to that, which understates the entropy of what is loosely bound.", "°C": [200, 300, 400], "forward": {"rev-vdW-DF2_zero_point_change_to_the_top_eV": -0.1, "rev-vdW-DF2_prefactor_over_the_top_at_300_°C_per_s": "4.3e+12", "log10_rate_constant_per_s": {"rev-vdW-DF2": [6.3, 7.5, 8.3], "r²SCAN+rVV10": [6.3, 7.4, 8.2], "optB88-vdW": [5.5, 6.8, 7.7], "RPBE": [6.0, 7.2, 8.1], "range": [0.8, 0.7, 0.6], "range_without_RPBE": [0.8, 0.7, 0.6]}}, "backward": {"rev-vdW-DF2_zero_point_change_to_the_top_eV": -0.02, "rev-vdW-DF2_prefactor_over_the_top_at_300_°C_per_s": "1.6e+12", "log10_rate_constant_per_s": {"rev-vdW-DF2": [9.2, 9.8, 10.1], "r²SCAN+rVV10": [9.0, 9.6, 10.0], "optB88-vdW": [8.7, 9.3, 9.8], "RPBE": [8.5, 9.2, 9.6], "range": [0.7, 0.6, 0.5], "range_without_RPBE": [0.5, 0.5, 0.3]}}, "from_the_gas": {"about": "Of an ideal gas that is trapped at every collision, and then either leaves or takes this step, on 15 sites a nm².", "collisions_per_site_and_s_at_10_Pa": [8900.0, 8100.0, 7400.0], "log10_chance_per_collision": {"rev-vdW-DF2": [0.0, 0.0, 0.0], "r²SCAN+rVV10": [0.0, 0.0, 0.0], "optB88-vdW": [0.0, 0.0, 0.0], "RPBE": [0.0, 0.0, 0.0], "range": [0.0, 0.0, 0.0], "range_without_RPBE": [0.0, 0.0, 0.0]}}}, "in_rev-vdW-DF2": {"apart": {"BHCl2*": "Cl to 1 Mo (×2); B to 2 Mo; H to 1 Mo", "BCl2*": "Cl to 1 Mo (×2); B to 3 Mo", "H*": "H to 2 Mo"}, "along_the_path": {"before": {"eV_against_the_top_on_the_structures_mesh": -0.69, "parting_B2–H3_Å": 1.27, "bonded": "Cl to 1 Mo (×2); B to 2 Mo; H to 1 Mo"}, "top": {"eV_against_the_top_on_the_structures_mesh": 0.0, "parting_B2–H3_Å": 1.92, "bonded": "Cl to 1 Mo (×2); B to 3 Mo; H to 2 Mo"}, "after": {"eV_against_the_top_on_the_structures_mesh": -1.61, "parting_B2–H3_Å": 2.87, "bonded": "Cl to 1 Mo; B to 4 Mo; H to 2 Mo; Cl to 3 Mo"}}, "at_the_top": {"bonds_to_the_slab_Å": {"Cl1–Mo(s)": [2.5], "B2–Mo(s)": [2.16, 2.46, 2.81], "H3–Mo(s)": [1.83, 2.02], "Cl4–Mo(s)": [2.55]}, "own_bonds_Å": {"Cl1–B2": 1.93, "B2–Cl4": 1.89}, "bader_charge_e": -1.01, "bader_charges_e": {"Cl1": -0.62, "B2": 0.62, "H3": -0.34, "Cl4": -0.67}, "work_function_eV": {"clean": 4.27, "with_it": 4.29}, "d_band_centre_of_the_bonded_atoms_when_clean_eV": -0.12, "largest_move_of_a_slab_atom_Å": 0.22, "wavenumbers_cm-1": "173i 59 101 116 203 230 276 448 461 585 643 1421", "structure_Å": "Cl1 0.00 0.00 2.48; B2 1.02 -1.08 1.25; H3 2.47 0.15 1.02; Cl4 1.56 -2.55 2.31; Mo(s) -0.84 0.08 0.13; Mo(s) 1.88 -0.42 -0.62; Mo(s) 2.73 -2.98 0.09; Mo(s) 3.58 1.51 0.03"}}, "notes": ["Past the top further bonds part, to give BCl* + Cl* + H*, so the path doesn't end at the equation's products, and any backward rate follows only from detailed balance.", "No barrier was sought between the gas and its adsorbed state."], "run_times": ["a search for a fragment's poses with the learned potential PET-MAD (88 atoms): 621 s on 16 vCPUs (AMD EPYC).", "a search for a step's saddles with the learned potential PET-MAD (88 atoms): 888 s on 16 vCPUs (AMD EPYC).", "rev-vdW-DF2 search for a saddle and its ends in our DFT code, with the learned potential PET-MAD choosing the steps (88 atoms): 2,218 s on 16 vCPUs (Intel Xeon).", "rev-vdW-DF2 relaxation of a slab in our DFT code (84 atoms): 71 s on 16 vCPUs (Intel Xeon).", "rev-vdW-DF2 single point on a slab in our DFT code, with a search for lower electronic states, 3 runs (84 to 88 atoms): 55 to 929 s each on 16 vCPUs (AMD EPYC, Intel Xeon).", "r²SCAN+rVV10 single point on a slab in our DFT code, with a search for lower electronic states, 2 runs (84 to 88 atoms): 183 to 222 s each on 16 vCPUs (AMD EPYC).", "optB88-vdW single point on a slab in our DFT code, with a search for lower electronic states, 2 runs (84 to 88 atoms): 81 to 93 s each on 16 vCPUs (AMD EPYC, Intel Xeon).", "RPBE single point on a slab in our DFT code, with a search for lower electronic states, 2 runs (84 to 88 atoms): 54 to 168 s each on 16 vCPUs (AMD EPYC, Intel Xeon).", "searches for saddles and their ends with a learned potential, and not DFT (88 atoms): 35 s on one shared H100.", "rev-vdW-DF2 force constants of an adsorbate by finite differences in our DFT code (88 atoms): 654 s on 16 vCPUs (AMD EPYC)."]}